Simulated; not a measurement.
{"formula": "TcC5O5Br", "space_group": "Pnma", "property": "Bader charges", "method": {"name": "r²SCAN+rVV10, with Bader's analysis of the density", "program": "our DFT code", "known_error": "In our tests on over 100 crystals, our DFT code's and VASP's mean charges of an element differed by 0.01 e in the median, and by about 0.3 e at most, in perchlorates, where our DFT code's match a calculation with all the electrons."}, "notes": ["Sites are numbered by element in the order of the structure's list, and are given only where an element's atoms differ by 0.05 e or more.", "A Bader charge is not an oxidation state: in a salt it's usually smaller, and in an alloy it also counts how the atoms share the space.", "Our own script averages the atoms' charges, and gives any maximum of the density on a bond between two like atoms of a non-metal or metalloid to those atoms.", "The remaining notes are on the crystal's structure and ground state.", "In a crystal of molecules, the gap in r²SCAN+rVV10 was typically 35 to 45% narrower than by G₀W₀ in our tests."], "values": {"mean_charges_e": {"Tc": 1.25, "C": 1.04, "O": -1.17, "Br": -0.56}, "charges_of_unlike_sites_e": {"C1": 0.98, "C2": 1.05, "C3": 1.06}, "mean_basin_volumes_Å3": {"Tc": 12.9, "C": 10.0, "O": 19.1, "Br": 37.3}}, "structure": {"cell": {"a": 11.596, "b": 11.306, "c": 6.023}, "sites": [["Tc", "4c", 0.119, 0.25, 0.0499], ["C", "4c", 0.0232, 0.25, 0.791], ["C", "8d", 0.0243, 0.1222, 0.1906], ["C", "8d", 0.223, 0.1248, 0.924], ["O", "4c", 0.465, 0.25, 0.8631], ["O", "8d", 0.0259, 0.5459, 0.734], ["O", "8d", 0.2175, 0.5535, 0.3576], ["Br", "4c", 0.2535, 0.25, 0.4026]], "relaxed_in": "r²SCAN+rVV10", "starting_structure": "a calculated one from the Open Quantum Materials Database"}, "ground_state": {"method": "r²SCAN+rVV10", "program": "our DFT code", "energy_above_hull_meV_per_atom": 200, "magnetic_order": "none"}, "run_times": {"this_property": ["Our DFT code, r²SCAN+rVV10 single point with Bader charges (48 atoms, 54 k-points): 68 s on 16 vCPUs (Intel Xeon)."]}}